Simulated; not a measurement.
{"formula": "PrCu3Fe4O12", "space_group": "Im-3", "property": "magnetic ground state among collinear orders", "method": {"name": "r²SCAN+U (U = 3 eV on Cu and 2.5 eV on Fe)", "program": "our DFT code", "known_error": "On oxides and halides with a U in our tests, it told rightly whether a magnet has a net moment or is an antiferromagnet in 158 of 184, missed measured ordered moments by 0.3 μB on average, and gave an order to 10 of 11 that really have none. Its competing phases and elements may have used one too. Put on one zero, their energies agreed within 0.13 meV per atom in nine of ten, but about one magnetic run in fifty ended in another state."}, "notes": ["The moments are spins alone, and a site's is that within a sphere whose radius is about 0.4 of its atom's shortest bond.", "The measured crystal that matches it was made under high pressure, and may be only metastable at normal pressure.", "Pr is calculated as trivalent, with its 4f electrons held in the core, so their moment and levels are left out. Its PAW file is pslibrary's, regenerated with an added f projector that was set by agreement with VASP.", "Pr's filled 4f level can really lie above the anions' bands, and narrow the gap greatly.", "In our tests on oxides, the gap in r²SCAN with a U missed measured ones by 0.5 eV on average, and was about as often too wide as too narrow."], "caution": "Some of these results are doubtful; see the notes after them.", "values": {"magnetic_order_without_4f_moments": "antiferromagnetic", "kind_of_order_is_decided_in_this_method": true, "net_moment_without_4f_moments_μB_per_formula_unit": 0.0, "site_moments_without_4f_moments_μB": {"Fe": [3.91, -3.91]}, "list_of_orders": [{"order": "the ground state's order (spins opposed in all of the Fe–Fe pairs at 3.72 Å and none at 5.25 Å)", "energy_meV_per_magnetic_atom": -188}, {"order": "spins opposed in 2/3 of the Fe–Fe pairs at 3.72 Å and 2/3 at 5.25 Å", "energy_meV_per_magnetic_atom": -133}, {"order": "spins opposed in half of the Fe–Fe pairs at 3.72 Å and half at 5.25 Å", "energy_meV_per_magnetic_atom": -100}, {"order": "spins opposed in 1/3 of the Fe–Fe pairs at 3.72 Å and half at 5.25 Å", "energy_meV_per_magnetic_atom": -71}, {"order": "parallel spins", "energy_meV_per_magnetic_atom": 0}]}, "structure": {"cell": {"a": 7.415}, "sites": [["Pr", "2a", 0, 0, 0], ["Cu", "6b", 0, 0.5, 0.5], ["Fe", "8c", 0.25, 0.25, 0.25], ["O", "24g", 0, 0.1672, 0.3112]], "relaxed_in": "r²SCAN+U (U = 3 eV on Cu and 2.5 eV on Fe)", "starting_structure": "a measured one from the Crystallography Open Database"}, "ground_state": {"method": "r²SCAN+U", "program": "our DFT code", "energy_above_hull_meV_per_atom": 18}, "notes_on_the_results": {"notes": ["By their coarse meshes of k-points, the list's energies can be several meV off.", "Spins are opposed in all of the Fe–Fe pairs at 3.71 Å and in none at 5.24 Å. The spins form alternating (111) layers, 2.1 Å apart.", "This is the lowest state found from 15 collinear starts. The list's distances and energies, per Fe, are from rougher runs with fewer k-points, on the structure relaxed from parallel spins. With the two compared states relaxed and with the full k-points, this state lies 189 meV per Fe below parallel spins. The list leaves out further states, from −70 up. In the list, the states at −100 and 0 are metals.", "The electrons with a U may settle in several states, and this is the lowest that a search found in this cell."]}}